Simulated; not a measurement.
{"formula": "Bi2PdO4", "space_group": "P4/ncc", "property": "electronic permittivity and Born charges", "method": {"name": "HSE06 perturbation theory, with the ions held, on the structure from r²SCAN", "program": "dft", "known_error": "In our tests of HSE06 on 19 crystals without moments, the electronic permittivity was typically 2% from the measured one, and at worst 35% too low."}, "notes": ["The indices and the reflectance, at normal incidence, hold well below the gap and above the vibrations, and the polarisability is by Clausius and Mossotti's relation. A single permittivity is a mean over directions, and the single index and the reflectance follow from the mean electronic permittivity. The principal indices are listed lowest first, and the birefringence is their spread.", "Tensors have x along a and y in the plane of a and b, and a Born tensor is that of the atom at its site's listed position, with a row for each direction of the field.", "The structure's stability wasn't tested in HSE06.", "The values leave out spin–orbit coupling."], "caution": "Some of these results are doubtful; see the notes after them.", "values": {"electronic_permittivity": 5.68, "refractive_index": 2.38, "principal_refractive_indices": [2.376, 2.376, 2.397], "birefringence": 0.02, "reflectance_below_the_gap": 0.167, "electronic_polarisability_Å3_per_formula_unit": 16.2, "electronic_permittivity_tensor": [[5.65, 0, 0], [0, 5.65, 0], [0, 0, 5.74]], "born_charges_e": [{"site": "Bi", "mean": 4.08, "tensor": [[3.74, 1.04, 0.09], [1.04, 3.74, 0.09], [-0.17, -0.17, 4.74]]}, {"site": "Pd", "mean": 1.5, "tensor": [[2.25, -0.29, 0], [0.29, 2.25, 0], [0, 0, 0.01]]}, {"site": "O", "mean": -2.41, "tensor": [[-1.99, -0.63, -0.52], [-0.42, -2.88, -0.08], [-0.6, 0.43, -2.37]]}]}, "structure": {"origin_choice": 2, "cell": {"a": 8.654, "c": 5.948}, "sites": [["Bi", "8f", 0.0787, 0.9213, 0.25], ["Pd", "4c", 0.25, 0.25, 0.0811], ["O", "16g", 0.0432, 0.1406, 0.0879]], "relaxed_in": "r²SCAN", "starting_structure": "a measured one from the Crystallography Open Database"}, "ground_state": {"method": "r²SCAN", "program": "dft", "energy_above_hull_meV_per_atom": 0, "magnetic_order": "none"}, "notes_on_the_results": {"notes": ["Where the gap without exact exchange is narrow or closed, as it is here, HSE06's electronic permittivity can be far off. In our test on PbS, as HSE06 relaxed it, it was 24% too low.", "The remaining notes are on the crystal's structure and ground state.", "The ground state's band edges weren't searched for again with spin–orbit coupling, so its gap with that may be too wide.", "In r²SCAN, a gap as narrow as this crystal's is often half the real one, or less."]}, "run_times": {"this_property": ["HSE06 single point (28 atoms, 16 k-points): 33 s on 16 vCPUs (AMD EPYC).", "HSE06 DFPT permittivity and Born charges with their ground state (28 atoms, 16 k-points, further k-points of its own for the field's response): 2.6 min on 32 vCPUs (Intel Xeon).", "Together these used 92 vCPU-minutes."]}}